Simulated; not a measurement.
{"material": "amorphous SiO₂/largely crystalline HfO₂ with an oxide layer of 75% Al and 25% Hg", "family": "dipole layers between amorphous silica and largely crystalline hafnia", "design": {"dopant": "Al", "codopant": "Hg", "share": 25}, "added_cations_1e14_per_cm2": {"Al": 5.44, "Hg": 1.81}, "method": "Learned potentials made this structure. NEP89 quenched the two films, and PET-MAD relaxed them, and then, with every mass set to 25 u, melted the middle of the stack at 5000 K, held it at 3200 K for 4.5 ps, cooled it to 1400 K in 9 ps and then to 100 K, and relaxed it. r²SCAN at 500 eV (PAW, Γ point, dipole correction) then relaxed it for up to 12 steps, towards 0.12 eV/Å. Atoms tagged 0 stayed where the potentials put them, and those tagged 2 moved as one body. The undoped stacks' and crystalline oxides' values were calculated beforehand in the DFT code, with the same PAW files. A threshold shift is the vacuum step of a blank, which is the same stack with a layer of HfO₂, less this stack's.", "check_against_measurements": "This method missed its check: for six elements, differences between mean shifts were 0.32 V off, where 0.25 was allowed and predicting no change gives 0.44. That supports a large change's direction, and not its size. The other quantities are unchecked. Measured with Al alone, in other stacks: +40 mV for each 10¹⁴/cm² (Suarez-Segovia et al., IEEE Electron Device Letters), and +0.12 V for 0.56 nm of its oxide (Zheng et al., IEEE Transactions on Electron Devices, 2022). No measured shift was compared for Hg.", "limits": "There is no silicon channel, gate metal or fixed charge, and the layer was put at the interface by hand. The potentials have no explicit long-range electrostatics. PET-MAD's energies favour large dipoles more than r²SCAN's do, so it probably exaggerates differences between layers. The slab's free faces can set its gap. The melt's height is fixed by an assumed volume for each oxide, which the added thickness mostly repeats.", "note": "This is one small glass. Its step scatters from glass to glass by 0.6 to 1.2 V, depending on the layer, so only the mean of many is a prediction. A state's shares are as the DFT code divides it among the atoms, and another division would give other shares.", "zero_of_the_shifts": "The blank only adds HfO₂ to HfO₂, which should shift nothing, yet its vacuum step lies 0.26 ± 0.05 V from that of the stack with no layer, for an unknown cause. So the zero of these shifts is unsure by about that much, and those from the blank were mostly more negative than the measured ones.", "threshold_shift_of_all_cells_V": {"mean": -0.363, "standard_error": 0.088, "cells": 101, "mean_from_the_stack_with_no_layer": -0.082}, "r2SCAN": {"vacuum_step_hafnia_less_silica_eV": -0.583, "slab_gap_eV": 0.343, "highest_filled_state_shares": {"Si": 0.0, "O": 0.95, "Hf": 0.05, "Hg": 0.0, "Al": 0.0}, "lowest_empty_state_shares": {"Si": 0.01, "O": 0.49, "Hf": 0.02, "Hg": 0.47, "Al": 0.0}, "threshold_shift_V": -1.033, "largest_force_left_eV_per_angstrom": 0.302, "dopants": {"Al": {"effective_coordination_number": 4.27, "oxygen_bond_angstrom": 1.796, "share_of_its_oxygens_on_Si": 0.27, "share_of_its_oxygens_on_Hf": 0.82}, "Hg": {"effective_coordination_number": 2.91, "oxygen_bond_angstrom": 2.22, "share_of_its_oxygens_on_Si": 0.5, "share_of_its_oxygens_on_Hf": 0.67}}, "Si_O_Si_bridges": 44, "oxygens_on_one_Si": 8, "O_O_bonds": 0}, "structure_from_the_learned_potentials": {"cell_angstrom": [10.5, 10.5, 29.0], "elements": "Si O Si O O O O O O Si O O O O Si Si O Si O Si O O O O Si O Si Si O O Si O O Si Si Si O O O Si O Si O O O Si Si Si Si O O O O O O O O O O O Si Si O O Si O O Si O O O O Hf O O O O O O O O O O O Hf Hf Hf O Hf O O O O O Hf Hf O O Hf O Hf O O O Hf O O O O Hf Hf O O Hf O O O O Hf Hf O O Hf Hf O O Hf O O Hf O O O Hf Hf O O O Hf O Hf O Hf O O Hg O Al O Al O O O O O Al Al O Al O O Hg Al", "tags": "1110101011001010111000011000011000001001101011011110011011100010000111001111212221121112122211122121222212112221222121112112111221111221122122221111111111111111111", "positions_angstrom": [[6.836, 8.974, 11.175], [10.386, 0.673, 10.392], [2.505, 8.772, 11.75], [9.895, 1.526, 6.381], [4.211, 5.625, 12.067], [2.95, 8.216, 5.659], [3.646, 8.429, 12.802], [3.954, 6.67, 9.084], [6.645, 3.603, 15.357], [9.329, 2.234, 13.634], [7.539, 0.433, 5.613], [5.524, 9.154, 5.584], [1.478, 7.487, 11.852], [8.316, 4.594, 8.025], [7.75, 2.539, 15.93], [4.426, 3.384, 8.907], [3.277, 3.596, 13.273], [7.213, 4.549, 9.181], [1.652, 2.085, 10.946], [0.412, 2.685, 6.924], [1.203, 8.597, 7.57], [1.874, 0.763, 8.549], [1.94, 2.366, 6.508], [7.392, 5.988, 9.888], [8.202, 6.245, 11.281], [10.326, 4.081, 6.359], [7.068, 9.426, 6.054], [8.041, 10.284, 8.654], [0.317, 2.795, 8.553], [5.612, 8.427, 10.238], [0.804, 0.891, 11.758], [9.375, 7.399, 7.605], [2.1, 6.208, 7.154], [9.219, 7.242, 5.987], [4.06, 9.236, 6.314], [2.875, 1.327, 7.359], [10.478, 1.243, 13.07], [3.12, 4.274, 8.579], [8.546, 5.795, 5.662], [7.271, 3.602, 11.949], [6.424, 9.491, 12.648], [1.636, 7.568, 6.381], [7.882, 7.784, 11.585], [5.764, 4.244, 8.554], [7.399, 3.436, 10.333], [4.304, 4.012, 12.055], [8.265, 1.59, 6.49], [4.272, 8.242, 9.356], [0.572, 6.841, 10.69], [4.284, 3.291, 10.553], [7.592, 10.059, 10.191], [0.289, 7.352, 5.454], [3.415, 0.221, 6.315], [9.806, 6.005, 11.206], [3.055, 8.892, 10.217], [9.588, 9.929, 8.318], [5.773, 3.416, 12.55], [9.929, 3.599, 14.132], [8.238, 2.449, 12.464], [7.849, 1.303, 8.068], [10.303, 8.498, 8.368], [2.657, 5.803, 8.628], [1.454, 5.931, 9.697], [7.112, 9.356, 7.686], [8.732, 4.411, 6.481], [4.313, 8.902, 7.865], [8.168, 8.371, 5.453], [0.91, 1.64, 9.531], [1.744, 10.145, 12.136], [10.477, 8.117, 9.897], [4.19, 2.051, 8.004], [7.878, 3.098, 5.988], [4.325, 9.108, 17.426], [2.475, 8.215, 16.923], [1.012, 5.737, 19.973], [7.854, 9.051, 15.898], [0.796, 4.172, 23.546], [2.244, 3.345, 18.639], [4.297, 4.172, 23.546], [0.797, 9.421, 23.547], [9.549, 1.763, 21.537], [4.399, 0.553, 19.995], [4.58, 2.497, 18.412], [7.797, 9.42, 23.546], [6.327, 8.61, 14.475], [3.979, 4.361, 17.981], [5.839, 6.648, 19.178], [4.298, 9.421, 23.546], [2.364, 7.235, 19.441], [6.048, 9.738, 21.727], [6.046, 1.765, 21.537], [9.548, 9.738, 21.726], [7.651, 5.853, 19.831], [5.989, 4.915, 17.937], [1.32, 6.612, 16.195], [2.547, 8.27, 23.117], [4.294, 6.981, 23.484], [1.001, 0.21, 15.84], [9.548, 3.021, 23.119], [7.088, 1.467, 16.953], [4.298, 5.606, 22.016], [7.8, 4.172, 23.547], [7.8, 6.979, 23.487], [4.299, 1.731, 23.493], [6.178, 5.764, 15.92], [2.547, 4.49, 21.728], [4.261, 8.095, 19.277], [2.845, 0.095, 17.881], [9.548, 4.485, 21.724], [6.048, 3.021, 23.12], [9.548, 8.27, 23.118], [0.822, 0.872, 19.7], [0.798, 6.979, 23.491], [4.299, 0.359, 22.021], [2.542, 7.016, 21.533], [4.277, 5.529, 19.775], [0.798, 1.73, 23.492], [1.117, 8.639, 19.251], [8.453, 4.663, 18.396], [0.769, 9.689, 17.512], [2.549, 1.768, 21.538], [6.165, 10.046, 18.128], [9.406, 1.633, 19.406], [2.548, 3.023, 23.121], [10.069, 3.525, 19.137], [7.49, 6.923, 14.762], [2.756, 1.49, 19.304], [6.049, 4.488, 21.728], [6.048, 7.014, 21.535], [6.135, 1.37, 19.183], [5.143, 6.906, 14.472], [7.82, 0.494, 19.979], [9.354, 0.155, 17.86], [7.799, 0.356, 22.019], [0.797, 5.608, 22.017], [7.955, 6.177, 17.036], [5.472, 7.281, 17.213], [7.798, 1.729, 23.489], [0.799, 0.358, 22.02], [10.386, 5.307, 17.449], [7.8, 5.605, 22.017], [9.551, 7.014, 21.535], [6.048, 8.271, 23.116], [2.549, 9.742, 21.729], [4.189, 4.606, 15.96], [4.94, 2.201, 14.933], [2.52, 6.249, 14.461], [2.826, 4.508, 14.732], [2.38, 5.803, 17.866], [10.166, 4.463, 15.633], [5.014, 9.547, 15.596], [8.879, 3.5, 16.59], [8.451, 1.553, 14.84], [10.349, 8.087, 16.659], [7.639, 2.88, 19.091], [0.958, 4.582, 18.658], [8.849, 7.317, 15.908], [1.447, 4.322, 15.755], [3.798, 6.787, 13.349], [7.688, 5.13, 12.333], [10.078, 6.193, 15.126], [2.751, 0.918, 15.192], [7.714, 10.275, 17.151]]}, "structure_after_r2SCAN": {"cell_angstrom": [10.5, 10.5, 29.0], "elements": "Si O Si O O O O O O Si O O O O Si Si O Si O Si O O O O Si O Si Si O O Si O O Si Si Si O O O Si O Si O O O Si Si Si Si O O O O O O O O O O O Si Si O O Si O O Si O O O O Hf O O O O O O O O O O O Hf Hf Hf O Hf O O O O O Hf Hf O O Hf O Hf O O O Hf O O O O Hf Hf O O Hf O O O O Hf Hf O O Hf Hf O O Hf O O Hf O O O Hf Hf O O O Hf O Hf O Hf O O Hg O Al O Al O O O O O Al Al O Al O O Hg Al", "tags": "1110101011001010111000011000011000001001101011011110011011100010000111001111212221121112122211122121222212112221222121112112111221111221122122221111111111111111111", "positions_angstrom": [[6.852, 8.956, 11.15], [10.538, 0.629, 10.449], [2.598, 8.68, 11.752], [9.895, 1.526, 6.381], [4.479, 5.371, 12.155], [2.95, 8.216, 5.659], [3.762, 8.246, 12.761], [3.954, 6.67, 9.084], [7.045, 3.482, 15.2], [9.62, 2.243, 13.459], [7.539, 0.433, 5.613], [5.524, 9.154, 5.584], [1.484, 7.492, 11.859], [8.316, 4.594, 8.025], [8.162, 2.451, 15.794], [4.426, 3.384, 8.907], [3.602, 3.229, 13.311], [7.218, 4.536, 9.166], [1.807, 2.09, 10.887], [0.412, 2.685, 6.924], [1.203, 8.597, 7.57], [1.874, 0.763, 8.549], [1.94, 2.366, 6.508], [7.389, 5.949, 9.934], [8.195, 6.178, 11.327], [10.326, 4.081, 6.359], [7.068, 9.426, 6.054], [8.041, 10.284, 8.654], [0.317, 2.795, 8.553], [5.639, 8.408, 10.219], [1.067, 0.86, 11.73], [9.375, 7.399, 7.605], [2.1, 6.208, 7.154], [9.219, 7.242, 5.987], [4.06, 9.236, 6.314], [2.875, 1.327, 7.359], [10.824, 1.267, 13.065], [3.12, 4.274, 8.579], [8.546, 5.795, 5.662], [7.46, 3.444, 11.858], [6.5, 9.576, 12.6], [1.636, 7.568, 6.381], [7.765, 7.692, 11.724], [5.764, 4.244, 8.554], [7.463, 3.368, 10.248], [4.531, 3.768, 12.044], [8.265, 1.59, 6.49], [4.295, 8.23, 9.333], [0.568, 6.847, 10.698], [4.377, 3.18, 10.534], [7.657, 10.002, 10.196], [0.289, 7.352, 5.454], [3.415, 0.221, 6.315], [9.804, 6.021, 11.252], [3.089, 8.846, 10.217], [9.588, 9.929, 8.318], [5.99, 3.089, 12.48], [10.101, 3.684, 13.864], [8.53, 2.344, 12.269], [7.849, 1.303, 8.068], [10.303, 8.498, 8.368], [2.657, 5.803, 8.628], [1.459, 5.936, 9.711], [7.112, 9.356, 7.686], [8.732, 4.411, 6.481], [4.313, 8.902, 7.865], [8.168, 8.371, 5.453], [0.949, 1.654, 9.53], [2.005, 10.125, 12.155], [10.459, 8.107, 9.899], [4.19, 2.051, 8.004], [7.878, 3.098, 5.988], [4.95, 8.982, 17.522], [3.053, 8.04, 16.856], [1.648, 5.431, 19.737], [8.359, 8.982, 15.672], [1.418, 3.828, 23.313], [2.835, 3.11, 18.427], [4.92, 3.829, 23.313], [1.419, 9.078, 23.313], [10.171, 1.419, 21.304], [5.006, 0.208, 19.712], [5.189, 2.306, 18.335], [8.419, 9.077, 23.312], [6.83, 8.514, 14.287], [4.557, 4.123, 17.835], [6.456, 6.431, 19.021], [4.921, 9.077, 23.313], [2.939, 6.951, 19.264], [6.67, 9.395, 21.493], [6.668, 1.422, 21.304], [10.171, 9.394, 21.492], [8.233, 5.62, 19.62], [6.532, 4.778, 17.688], [1.762, 6.523, 16.146], [3.169, 7.927, 22.884], [4.916, 6.637, 23.251], [1.634, -0.158, 15.534], [10.17, 2.678, 22.886], [7.579, 1.349, 16.826], [4.92, 5.262, 21.783], [8.422, 3.828, 23.314], [8.422, 6.636, 23.254], [4.921, 1.388, 23.26], [6.733, 5.706, 15.768], [3.169, 4.146, 21.495], [4.852, 7.873, 19.18], [3.405, -0.062, 17.669], [10.17, 4.142, 21.491], [6.67, 2.677, 22.886], [10.17, 7.926, 22.884], [1.428, 0.576, 19.353], [1.42, 6.636, 23.257], [4.921, 0.015, 21.788], [3.164, 6.673, 21.299], [4.873, 5.301, 19.559], [1.42, 1.387, 23.259], [1.654, 8.352, 19.08], [9.078, 4.498, 18.214], [1.374, 9.558, 17.489], [3.172, 1.425, 21.305], [6.792, 9.832, 17.926], [10.013, 1.435, 19.208], [3.17, 2.679, 22.888], [10.693, 3.28, 18.799], [7.995, 6.838, 14.591], [3.375, 1.298, 19.144], [6.671, 4.145, 21.495], [6.671, 6.67, 21.301], [6.766, 1.182, 19.088], [5.591, 6.889, 14.337], [8.447, 0.228, 19.719], [9.956, 0.061, 17.578], [8.421, 0.012, 21.786], [1.419, 5.264, 21.783], [8.474, 6.095, 16.867], [6.019, 7.207, 17.024], [8.42, 1.386, 23.255], [1.421, 0.014, 21.786], [10.898, 5.273, 17.332], [8.422, 5.261, 21.784], [10.173, 6.67, 21.301], [6.67, 7.927, 22.883], [3.171, 9.398, 21.496], [4.597, 4.218, 15.777], [5.307, 2.132, 14.728], [2.964, 6.035, 14.458], [3.152, 4.281, 14.699], [2.959, 5.559, 17.623], [10.547, 4.407, 15.379], [5.501, 9.619, 15.418], [9.301, 3.447, 16.374], [8.809, 1.495, 14.663], [10.853, 8.041, 16.542], [8.257, 2.702, 18.962], [1.555, 4.354, 18.356], [9.361, 7.27, 15.752], [1.748, 4.038, 15.627], [4.168, 6.651, 13.333], [7.725, 4.984, 12.32], [10.576, 6.148, 14.978], [3.539, -0.177, 15.025], [8.303, 10.176, 16.956]]}, "run_times": ["melt and quench of 2 cells with the learned potential PET-MAD, 64 runs (163 atoms): 2,232 to 5,127 s each on 4 vCPUs (AMD EPYC, Intel Xeon).", "r²SCAN relaxation, 123 runs (163 atoms): 96 to 1,731 s each on 16 vCPUs (AMD EPYC, Intel Xeon).", "HSE06 single point, 3 runs (163 atoms): 412 to 767 s each on 16 vCPUs (AMD EPYC, Intel Xeon)."]}